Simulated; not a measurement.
{"formula": "Ca2Pt4Zn3Al", "space_group": "P-4m2", "property": "electric field gradients and quadrupole couplings", "method": {"name": "r²SCAN", "program": "dft", "known_error": "These runs use's own PAW data, which differ from the ground state's."}, "notes": ["The gradients are for atoms at rest. Vzz is the tensor's principal value of largest size. A coupling is the size of eQVzz/h, for the isotope's tabulated quadrupole moment Q (Stone, IAEA, INDC(NDS)-0833, 2021). A site's number counts its element's sites in the structure's order.", "Spin–orbit coupling is left out, which can move the gradients at and beside Pt. In our tests it moved some heavy elements' by next to nothing, and Bi's in Bi₂Se₃ by over half."], "caution": "Some of these results are doubtful; see the notes after them.", "values": {"sites": {"Ca": {"Vzz_1e21_V_per_m2": 0.65, "asymmetry": 0.69, "isotope": "43Ca", "quadrupole_coupling_size_MHz": 0.64, "highest_NQR_line_MHz": 0.13}, "Pt1": {"Vzz_1e21_V_per_m2": 23.5, "asymmetry": 0.0, "Vzz_axis": "along c"}, "Pt2": {"Vzz_1e21_V_per_m2": 23.4, "asymmetry": 0.0, "Vzz_axis": "along c"}, "Pt3": {"Vzz_1e21_V_per_m2": -13.8, "asymmetry": 0.06, "Vzz_axis": "along c (towards a neighbouring Zn)"}, "Zn1": {"Vzz_1e21_V_per_m2": 1.76, "asymmetry": 0.0, "isotope": "67Zn", "quadrupole_coupling_size_MHz": 5.19, "highest_NQR_line_MHz": 1.56}, "Zn2": {"Vzz_1e21_V_per_m2": -5.0, "asymmetry": 0.02, "isotope": "67Zn", "quadrupole_coupling_size_MHz": 14.7, "highest_NQR_line_MHz": 4.42}, "Al": {"Vzz_1e21_V_per_m2": -0.06, "asymmetry": 0.0, "isotope": "27Al", "quadrupole_coupling_size_MHz": 0.209, "highest_NQR_line_MHz": 0.063}}}, "structure": {"cell": {"a": 4.158, "c": 10.65}, "sites": [["Ca", "2g", 0, 0.5, 0.2377], ["Pt", "1a", 0, 0, 0], ["Pt", "1b", 0.5, 0.5, 0], ["Pt", "2g", 0, 0.5, 0.633], ["Zn", "1c", 0.5, 0.5, 0.5], ["Zn", "2g", 0, 0.5, 0.8659], ["Al", "1d", 0, 0, 0.5]], "relaxed_in": "r²SCAN", "starting_structure": "a calculated one from the Alexandria database"}, "ground_state": {"method": "r²SCAN", "program": "dft", "energy_above_hull_meV_per_atom": 45, "magnetic_order": "none"}, "notes_on_the_results": {"notes": ["By Löwdin's projections in the DFT code, Pt1's d orbitals hold 9.26 electrons, and dxy + dx²−y² − (dxz + dyz)/2 − dz² is −0.06, with z along the axis of Vzz; Pt2's d orbitals hold 9.27 electrons, and dxy + dx²−y² − (dxz + dyz)/2 − dz² is −0.07, with z along the axis of Vzz; Pt3's d orbitals hold 9.26 electrons, and dxy + dx²−y² − (dxz + dyz)/2 − dz² is +0.03, with z along the axis of Vzz. These counts move charge from anions to cations, so they compare only between sites with like neighbours, and to about 0.03 electron. A positive imbalance makes Vzz more positive, but uneven p orbitals, which aren't counted, often outweigh it.", "The gradient at Pt1, Pt2 and Pt3 is what is left of large parts that cancel.", "At Ca, Zn1, Zn2 and Al, a coarser mesh of k-points may change the gradient by up to a quarter, or by 0.04 × 10²¹ V/m² where it is small.", "We haven't compared a gradient at Pt1, Pt2 and Pt3 with measurement, so the known error doesn't cover it."]}, "run_times": {"this_property": ["r²SCAN single point with electric field gradients (10 atoms, 2,250 k-points): 3.6 min on 4 vCPUs (Intel Xeon).", "r²SCAN single point with electric field gradients on a coarser k-mesh as a check (10 atoms, 968 k-points): 60 s on 4 vCPUs (Intel Xeon).", "r²SCAN single point (10 atoms, 486 k-points): 47 s on 4 vCPUs (AMD EPYC).", "Together these used 22 vCPU-minutes."]}}